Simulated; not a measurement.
{"formula": "Ag7AlF12", "space_group": "P-1", "property": "electric field gradients and quadrupole couplings", "method": {"name": "r²SCAN", "program": "dft", "known_error": "In our tests on 74 crystals, none a known magnet or with a U, 83 quadrupole couplings lay typically 10% from the measured ones, but small ones can be far off, and in four salts with nearly degenerate d orbitals Fe's Mössbauer splittings were mostly 1.6 to 3 times too large."}, "notes": ["The gradients are for atoms at rest. Vzz is the tensor's principal value of largest size. A coupling is the size of eQVzz/h, for the isotope's tabulated quadrupole moment Q (Stone, IAEA, INDC(NDS)-0833, 2021). A site's number counts its element's sites in the structure's order.", "The gradients are those of the magnetic state, whose order, uneven filling of the orbitals or slight distortion can give a site a gradient or an asymmetry that the structure's symmetry forbids. Where it makes a site's atoms differ, the largest is given. An NQR line leaves out the hyperfine field of that order, which would split it.", "The remaining notes are on the crystal's structure and ground state.", "r²SCAN can choose the wrong magnetic order, or give one to a crystal that really has none."], "caution": "Some of these results are doubtful; see the notes after them.", "values": {"sites": {"Ag1": {"Vzz_1e21_V_per_m2": 4.11, "asymmetry": 0.34}, "Ag2": {"Vzz_1e21_V_per_m2": -7.97, "asymmetry": 0.27}, "Ag3": {"Vzz_1e21_V_per_m2": -6.15, "asymmetry": 0.28}, "Ag4": {"Vzz_1e21_V_per_m2": -6.63, "asymmetry": 0.46}, "Al": {"Vzz_1e21_V_per_m2": -0.37, "asymmetry": 0.25, "Vzz_axis": "at 13° to its shortest bond (to F)", "isotope": "27Al", "quadrupole_coupling_size_MHz": 1.31, "highest_NQR_line_MHz": 0.388}, "F1": {"Vzz_1e21_V_per_m2": 5.48, "asymmetry": 0.49}, "F2": {"Vzz_1e21_V_per_m2": 6.22, "asymmetry": 0.95}, "F3": {"Vzz_1e21_V_per_m2": 9.31, "asymmetry": 0.29}, "F4": {"Vzz_1e21_V_per_m2": 9.86, "asymmetry": 0.39}, "F5": {"Vzz_1e21_V_per_m2": 7.65, "asymmetry": 0.3}, "F6": {"Vzz_1e21_V_per_m2": 11.5, "asymmetry": 0.22}}}, "structure": {"cell": {"a": 5.931, "b": 6.914, "c": 8.075, "alpha": 105.81, "beta": 100.43, "gamma": 114.91}, "sites": [["Ag", "1a", 0, 0, 0], ["Ag", "2i", 0.2128, 0.4939, 0.8612], ["Ag", "2i", 0.2727, 0.4972, 0.3953], ["Ag", "2i", 0.4909, 0.9732, 0.7507], ["Al", "1b", 0, 0, 0.5], ["F", "2i", 0.028, 0.7476, 0.5017], ["F", "2i", 0.1639, 0.1422, 0.7472], ["F", "2i", 0.196, 0.6566, 0.1779], ["F", "2i", 0.1985, 0.8097, 0.8923], ["F", "2i", 0.3179, 0.1313, 0.4716], ["F", "2i", 0.4012, 0.3308, 0.1473]], "relaxed_in": "r²SCAN", "starting_structure": "a calculated one from the Alexandria database"}, "ground_state": {"method": "r²SCAN", "program": "dft", "energy_above_hull_meV_per_atom": 18, "magnetic_order": "antiferromagnetic"}, "notes_on_the_results": {"notes": ["By Löwdin's projections, Al's p orbital along the axis of Vzz holds 0.39 electrons, and the two across it 0.39 each on average. These counts move charge from anions to cations, so they compare only between sites with like neighbours, and to about 0.03 electron. In our tests an imbalance of under 0.2 electron followed the gradient poorly.", "Where the asymmetry is near 1, Vzz's sign and axis say little.", "The remaining notes are on the crystal's structure and ground state.", "The crystal's relaxation began in space group R-3 with 20 atoms in the primitive cell, and didn't keep that symmetry.", "Without a U, the gap in r²SCAN of a compound with moments on an open d shell can be several times too narrow."]}, "run_times": {"this_property": ["r²SCAN single point with electric field gradients (40 atoms, 160 k-points, spin-polarised): 3.0 min on 16 vCPUs (AMD EPYC).", "r²SCAN single point (40 atoms, 160 k-points, spin-polarised): 4.8 min on 16 vCPUs (Intel Xeon).", "Together these used 2.1 vCPU-hours."]}}